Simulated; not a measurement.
{"formula": "KLu2F7", "space_group": "Cmmm", "property": "refractive index and optical absorption", "method": {"name": "r²SCAN by independent particles, moved to HSE06's gap, without excitons, local fields, phonons or spin–orbit coupling", "program": "dft", "known_error": "In our tests on 54 crystals with direct gaps over 1.2 eV, it missed the refractive index measured below the gap by 3% on average, while Abbe numbers were about a quarter too high, and absorption near the edge was often only half the measured."}, "notes": ["r²SCAN puts lutetium's filled 4f level too high, so it may form the valence top here or mix into it, where a real crystal's doesn't.", "The onsets rest on HSE06's gap, which is too narrow in such halides, and leave out excitons, which lower a real edge and so take back part of that error. In our tests on five, that gap lay from 1.5 eV under the measured edge of absorption to 0.3 above it.", "The remaining notes are on the crystal's structure and ground state.", "r²SCAN puts Lu's filled 4f levels above fluorine's 2p band, so a fluoride's gap can be too narrow in r²SCAN. In our tests two Lu fluorides' gaps lay 1.2 to 1.3 eV under those with Y in place of Lu, against 0.2 to 0.3 in HSE06.", "The gap of a halide in r²SCAN is typically 25 to 35% too narrow, by our tests."], "caution": "Some of these results are doubtful; see the notes after them.", "structure": {"cell": {"a": 6.867, "b": 11.006, "c": 4.25}, "sites": [["K", "2a", 0, 0, 0], ["Lu", "4j", 0, 0.3056, 0.5], ["F", "2c", 0.5, 0, 0.5], ["F", "4i", 0, 0.2889, 0], ["F", "8q", 0.1895, 0.1429, 0.5]], "relaxed_in": "r²SCAN", "starting_structure": "a calculated one, made by putting other elements into a structure from the Materials Project or the Crystallography Open Database and relaxing it with the learned potential PET-OMat"}, "values": {"refractive_index_at_long_wavelengths": 1.45, "electronic_permittivity": 2.09, "refractive_index_at_589_nm": 1.45, "birefringence_at_long_wavelengths": 0.003, "birefringence_at_589_nm": 0.003, "abbe_number": 110, "onset_of_direct_absorption_at_1_per_μm_eV": 8.84, "onset_above_band_gap_eV": 0.22, "onset_of_direct_absorption_at_10_per_μm_eV": 10.56, "direct_absorption_at_589_nm_per_μm": 0, "efficiency_of_an_ideal_solar_cell_0.5_μm_thick_by_direct_absorption_percent": 0.0}, "ground_state": {"method": "r²SCAN", "program": "dft", "energy_above_hull_meV_per_atom": 33, "magnetic_order": "none"}, "notes_on_the_results": {"notes": ["Every transition is moved up by 2.00 eV, which makes the least direct gap 8.62 eV, as in HSE06. That is also its band gap.", "The transition across r²SCAN's least direct gap, at Γ, is weak: its Kane energy 2|p|²/m is 0.38 eV, as a mean over polarisations (0.00 along a, 0.00 along b and 1.1 along c). The first transition at that point whose mean Kane energy is 1 eV or more lies 0.92 eV higher.", "Some polarisation reaches 1 per μm at 8.70 eV, and at 8.96 eV all of them do, a spread of 0.26 eV. By axis, it is first reached at 8.85 eV along a, 8.96 eV along b and 8.70 eV along c.", "Up to 16 eV, the mean ε₂, smoothed by 0.1 eV, has peaks of 1.4 at 11.0 eV and 2.9 at 13.9 eV.", "Spin–orbit coupling, which is left out, narrows the least direct gap by 0.09 eV, and may move the onsets by as much.", "The remaining notes are on the crystal's structure and ground state.", "The crystal lies 33 meV per atom above another structure of this formula, one built by analogy with a form of KTm₂F₇, in space group C2/m."]}, "run_times": {"this_property": ["HSE06 single point with band energies (10 atoms, 45 k-points, bands at 5 k-points): 19 s on 16 vCPUs (Intel Xeon).", "r²SCAN single point with independent-particle optics (10 atoms, 120 k-points, 60-point k-mesh for the optics, 103 bands, k·p interpolation between the k-points): 66 s on 4 vCPUs (Intel Xeon).", "r²SCAN single point with independent-particle optics (10 atoms, 120 k-points, 1 k-point for the optics, 35 empty bands): 24 s on 4 vCPUs (Intel Xeon).", "Together these used 11 vCPU-minutes."]}}